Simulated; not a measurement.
{"formula": "Na4OI2", "space_group": "I4/mmm", "property": "surface energy and band edges", "of": {"face": "(0 0 1)", "termination": "I, with Na at 0.16 Å beneath it as cut"}, "method": {"name": "r²SCAN on a slab, with HSE06 for the band edges that are marked so", "program": "dft", "known_error": "In our tests on ten faces, ionisation energies were on average 0.4 eV off in HSE06 and 0.8 in r²SCAN, and up to 1.1 and 1.7 too low (MgO), and seven faces' affinities 0.3 and 0.4 eV off on average, and up to 0.9 and 1.2; the surface energy is untested."}, "notes": ["The cut breaks 9.3 Na–I (3.28 Å) bonds per nm², for the two new faces together.", "The slab is bare and stoichiometric. A learned potential (PET-OMat) chose its cut and starting positions, from which r²SCAN relaxed it, with its middle held. A reconstruction may have been missed.", "The values leave out spin–orbit coupling.", "The remaining notes are on the crystal's structure and ground state.", "The gap in r²SCAN is typically 20 to 30% too narrow, by our tests."], "caution": "Some of these results are doubtful; see the notes after them.", "values": {"surface_energy_J_per_m2": 0.11, "ionisation_energy_eV": 4.75, "electron_affinity_eV": 1.74, "ionisation_energy_hse06_eV": 5.48, "electron_affinity_hse06_eV": 1.83, "gap_at_face_eV": 3.01, "tensile_surface_stress_averaged_over_directions_N_per_m": 0.3, "outer_atoms_move_out_from_slab_middle_A": {"I": 0.06}}, "structure": {"cell": {"a": 4.642, "c": 15.936}, "sites": [["Na", "4c", 0, 0.5, 0], ["Na", "4e", 0, 0, 0.142], ["O", "2a", 0, 0, 0], ["I", "4e", 0, 0, 0.348]], "relaxed_in": "r²SCAN", "starting_structure": "a measured one from the Crystallography Open Database", "slab": {"atoms": 21, "thickness_A": 23.9, "surface_cell": {"a": 4.64, "b": 4.64, "gamma": 90.0}}}, "ground_state": {"method": "r²SCAN", "program": "dft", "energy_above_hull_meV_per_atom": 0, "magnetic_order": "none"}, "notes_on_the_results": {"notes": ["The face is weakly bound and r²SCAN lacks long-range dispersion forces, so its surface energy may be too low."]}, "run_times": {"this_property": ["The learned potential PET-OMat, first guess at the structure, which DFT may not use (7 atoms): 12 s on 4 vCPUs (AMD EPYC).", "The learned potential PET-OMat, screening and relaxations of candidate slabs, 3 runs (at most 128 atoms): from 34 s (1 face) to 3.4 min (13 faces) on 16 vCPUs (AMD EPYC), summing to 4.7 min.", "r²SCAN relaxation in a fixed cell (14 atoms, 16 k-points, cell with vacuum, 3 steps): 18 s on 4 vCPUs (Intel Xeon).", "r²SCAN relaxation in a fixed cell, 5 runs (cell with vacuum): from 6 s (21 atoms, 16 k-points, 2 steps) to 2.0 min (105 atoms, 4 k-points, 4 steps) on 16 vCPUs (Intel Xeon), summing to 4.5 min.", "r²SCAN single point, 8 runs: from 6 s (14 atoms, 9 k-points, cell with vacuum) to 72 s (35 atoms, 10 k-points, cell with vacuum) on 4 vCPUs, summing to 3.1 min.", "r²SCAN single point, 4 runs (cell with vacuum): from 32 s (70 atoms, 2 k-points) to 99 s (105 atoms, 4 k-points) on 16 vCPUs (Intel Xeon), summing to 4.0 min.", "r²SCAN single point with band energies, 3 runs (cell with vacuum): from 12 s (21 atoms, 25 k-points, bands at 17 k-points) to 3.6 min (105 atoms, 4 k-points, bands at 12 k-points) on 16 vCPUs (Intel Xeon), summing to 6.9 min.", "r²SCAN single point with band energies, 2 runs (7 atoms, bands at 1 k-point): 6 s (32 k-points) and 7 s (75 k-points) on 4 vCPUs (Intel Xeon).", "HSE06 single point (7 atoms, 32 k-points): 8 s on 16 vCPUs (AMD EPYC).", "HSE06 single point, 3 runs (cell with vacuum): from 16 s (14 atoms, 9 k-points) to 3.6 min (70 atoms, 2 k-points) on 16 vCPUs (Intel Xeon), summing to 4.6 min.", "Together these used 6.9 vCPU-hours.", "These runs were for 3 cuts of its faces together."]}}